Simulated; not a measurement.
{"material": "amorphous SiO₂/largely crystalline HfO₂ with an oxide layer of 75% Dy and 25% Ba", "family": "dipole layers between amorphous silica and largely crystalline hafnia", "design": {"dopant": "Dy", "codopant": "Ba", "share": 25}, "added_cations_1e14_per_cm2": {"Ba": 1.81, "Dy": 5.44}, "method": "Learned potentials made this structure. NEP89 quenched the two films, and PET-MAD relaxed them, and then, with every mass set to 25 u, melted the middle of the stack at 5000 K, held it at 3200 K for 4.5 ps, cooled it to 1400 K in 9 ps and then to 100 K, and relaxed it. r²SCAN in our DFT code at 500 eV (PAW, Γ point, dipole correction) then relaxed it for up to 12 steps, towards 0.12 eV/Å. Atoms tagged 0 stayed where the potentials put them, and those tagged 2 moved as one body. The undoped stacks' and crystalline oxides' values were calculated beforehand in our DFT code, with the same PAW files. A threshold shift is the vacuum step of a blank, which is the same stack with a layer of HfO₂, less this stack's. The learned potential is poor for open 4f shells, so it melted Y in place of Dy, and only the DFT relaxation tells the two apart. There Dy is trivalent, with its 4f electrons held in the core, so their levels are left out of the gap.", "check_against_measurements": "This method missed its check: for six elements, differences between mean shifts were 0.32 V off, where 0.25 was allowed and predicting no change gives 0.44. That supports a large change's direction, and not its size. The other quantities are unchecked. No measured shift was compared for Ba. Measured with Dy alone, in other stacks: about −0.25 V from a 1 nm cap, of which an unknown share reached the interface (Van Elshocht et al., Journal of Vacuum Science and Technology B 27, 209, 2009).", "limits": "There is no silicon channel, gate metal or fixed charge, and the layer was put at the interface by hand. The potentials have no explicit long-range electrostatics. PET-MAD's energies favour large dipoles more than r²SCAN's do, so it probably exaggerates differences between layers. The slab's free faces can set its gap. The melt's height is fixed by an assumed volume for each oxide, which the added thickness mostly repeats.", "note": "This is one small glass. Its step scatters from glass to glass by 0.6 to 1.2 V, depending on the layer, so only the mean of many is a prediction. A state's shares are as our DFT code divides it among the atoms, and another division would give other shares.", "caution": "Some of these results are doubtful; see the notes after them.", "zero_of_the_shifts": "The blank only adds HfO₂ to HfO₂, which should shift nothing, yet its vacuum step lies 0.26 ± 0.05 V from that of the stack with no layer, for an unknown cause. So the zero of these shifts is unsure by about that much, and those from the blank were mostly more negative than the measured ones.", "threshold_shift_of_all_cells_V": {"mean": -0.667, "standard_error": 0.075, "cells": 128, "mean_from_the_stack_with_no_layer": -0.402}, "r2SCAN": {"vacuum_step_hafnia_less_silica_eV": 1.382, "slab_gap_eV": 2.979, "highest_filled_state_shares": {"O": 0.95, "Si": 0.0, "Hf": 0.05, "Dy": 0.0, "Ba": 0.0}, "lowest_empty_state_shares": {"O": 0.73, "Si": 0.22, "Hf": 0.0, "Dy": 0.01, "Ba": 0.04}, "threshold_shift_V": -2.333, "largest_force_left_eV_per_angstrom": 0.771, "dopants": {"Ba": {"effective_coordination_number": 5.16, "oxygen_bond_angstrom": 2.656, "share_of_its_oxygens_on_Si": 0.73, "share_of_its_oxygens_on_Hf": 0.36}, "Dy": {"effective_coordination_number": 5.46, "oxygen_bond_angstrom": 2.264, "share_of_its_oxygens_on_Si": 0.36, "share_of_its_oxygens_on_Hf": 0.64}}, "Si_O_Si_bridges": 43, "oxygens_on_one_Si": 10, "O_O_bonds": 0}, "structure_from_the_learned_potentials": {"cell_angstrom": [10.5, 10.5, 29.0], "elements": "O O O O Si O O Si O O O Si O O Si O O Si O O O O O O O O O O Si O Si O Si O O Si O Si O O O O Si O Si O O Si O O Si Si Si O O Si O O O O O Si Si O Si Si O Si Si Si O O O O O O O O O O Hf Hf Hf Hf Hf O Hf O O Hf Hf O O O O O O O O Hf O O O Hf Hf O Hf O O Hf Hf O Hf O O Hf O O O O O O Hf O O Hf Hf Hf O O Hf Hf Hf O Hf O O O O O O O O O Dy Dy O Ba O O Dy Ba Dy O O Dy O O O Dy O O O", "tags": "0100001010110000100011001011011001110111011010101010100011111110001101102121212122212111221212222211221212211112222121111221121121112222111112211111111111111111111", "positions_angstrom": [[1.927, 1.31, 7.492], [7.372, 6.953, 11.925], [3.949, 4.829, 5.721], [0.362, 1.265, 5.371], [1.901, 1.433, 5.859], [4.692, 8.739, 5.237], [5.034, 5.713, 14.143], [2.369, 4.428, 5.851], [9.397, 0.232, 11.456], [0.579, 6.617, 7.295], [0.21, 6.551, 11.624], [4.013, 5.4, 12.942], [9.398, 4.539, 7.072], [5.057, 4.369, 7.922], [8.849, 8.543, 5.917], [2.846, 0.21, 5.345], [0.862, 9.093, 11.906], [0.757, 1.27, 8.608], [10.086, 7.746, 5.195], [2.122, 8.178, 5.716], [10.214, 6.914, 14.985], [8.713, 4.819, 11.273], [7.41, 8.107, 5.284], [7.438, 3.297, 8.297], [5.454, 2.796, 10.028], [5.612, 6.641, 6.53], [4.803, 7.894, 9.38], [2.359, 7.53, 10.312], [5.364, 5.053, 6.491], [0.555, 3.922, 11.756], [4.288, 2.831, 11.22], [6.166, 9.104, 7.355], [8.04, 3.655, 6.82], [2.842, 3.192, 10.6], [0.168, 5.124, 9.413], [8.867, 8.044, 9.077], [9.86, 1.13, 7.804], [0.459, 0.083, 11.242], [4.186, 1.282, 11.667], [0.565, 2.538, 9.581], [2.357, 2.89, 5.297], [7.945, 9.076, 9.846], [7.634, 5.963, 10.72], [6.804, 4.389, 6.01], [1.353, 2.743, 11.016], [1.598, 4.3, 7.306], [4.071, 9.112, 11.549], [5.981, 8.136, 6.047], [6.385, 10.471, 11.791], [1.528, 5.65, 5.096], [4.924, 10.433, 11.17], [9.491, 1.085, 6.217], [6.085, 3.955, 9.082], [8.904, 10.156, 5.765], [3.611, 9.394, 7.543], [0.962, 7.053, 5.778], [4.623, 3.905, 12.361], [10.397, 8.153, 9.622], [8.342, 6.545, 9.387], [0.943, 0.046, 9.656], [6.39, 5.138, 10.101], [8.33, 10.165, 15.62], [3.918, 7.682, 10.75], [8.875, 8.168, 7.491], [4.966, 9.235, 8.434], [0.256, 5.11, 7.81], [4.317, 6.433, 11.653], [10.296, 5.111, 10.988], [3.306, 9.262, 5.943], [0.881, 7.805, 10.835], [5.13, 10.469, 9.494], [8.444, 2.309, 5.997], [2.646, 6.612, 23.842], [2.729, 8.067, 19.978], [2.642, 1.363, 23.845], [7.027, 6.576, 15.739], [6.144, 9.052, 23.9], [6.133, 0.303, 20.162], [4.391, 1.402, 21.89], [4.202, 0.295, 18.224], [9.645, 5.241, 22.37], [4.394, 2.656, 23.474], [0.895, 7.904, 23.472], [0.887, 1.665, 19.734], [7.893, 7.905, 23.472], [6.814, 9.91, 16.005], [9.605, 4.248, 18.438], [9.725, 0.234, 20.256], [7.893, 1.405, 21.89], [0.894, 2.654, 23.473], [2.623, 9.492, 18.552], [2.645, 9.053, 23.904], [8.133, 8.083, 18.117], [0.896, 4.126, 22.084], [0.89, 1.404, 21.888], [2.645, 3.804, 23.902], [9.643, 6.609, 23.842], [7.891, 6.655, 21.888], [6.123, 8.012, 19.779], [0.924, 6.875, 19.76], [6.142, 6.612, 23.842], [9.644, 3.8, 23.896], [4.798, 5.637, 18.15], [2.647, 10.491, 22.375], [9.688, 9.447, 18.601], [6.144, 1.363, 23.845], [6.144, 5.241, 22.371], [9.674, 8.024, 20.082], [0.916, 8.292, 18.206], [7.894, 6.918, 19.821], [4.392, 1.648, 19.724], [7.894, 9.378, 22.084], [6.144, 10.492, 22.375], [9.645, 9.049, 23.896], [6.145, 3.803, 23.899], [7.908, 1.612, 19.77], [4.392, 6.653, 21.885], [0.707, 2.9, 17.853], [0.869, 0.335, 18.133], [4.161, 8.19, 17.782], [6.174, 5.505, 20.29], [4.394, 4.126, 22.085], [4.394, 7.903, 23.472], [2.559, 0.199, 20.222], [0.904, 2.974, 14.997], [7.895, 2.656, 23.473], [8.75, 6.805, 16.548], [0.448, 1.554, 16.18], [4.394, 9.376, 22.086], [7.831, 3.042, 18.206], [6.217, 4.15, 18.737], [4.435, 6.927, 19.728], [9.646, 10.491, 22.373], [0.898, 9.377, 22.086], [2.645, 5.241, 22.372], [7.894, 4.128, 22.083], [8.094, 0.248, 18.32], [9.678, 2.77, 19.933], [6.169, 2.784, 20.176], [9.592, 5.474, 20.224], [2.712, 5.555, 20.142], [9.644, 1.359, 23.845], [0.893, 6.652, 21.888], [9.445, 9.144, 16.377], [4.633, 6.588, 16.215], [6.146, 9.621, 18.156], [2.814, 5.463, 16.298], [7.749, 1.054, 9.714], [9.419, 4.867, 16.366], [8.711, 9.596, 14.069], [2.695, 4.313, 18.256], [7.437, 4.717, 14.199], [7.918, 9.082, 12.156], [2.598, 2.709, 19.839], [4.61, 3.055, 18.187], [1.1, 5.08, 15.098], [1.28, 1.354, 11.847], [7.897, 5.601, 18.263], [1.381, 0.014, 15.374], [0.294, 8.942, 14.58], [0.732, 5.549, 18.282], [2.481, 5.432, 13.334], [9.04, 1.139, 15.708]]}, "structure_after_r2SCAN": {"cell_angstrom": [10.5, 10.5, 29.0], "elements": "O O O O Si O O Si O O O Si O O Si O O Si O O O O O O O O O O Si O Si O Si O O Si O Si O O O O Si O Si O O Si O O Si Si Si O O Si O O O O O Si Si O Si Si O Si Si Si O O O O O O O O O O Hf Hf Hf Hf Hf O Hf O O Hf Hf O O O O O O O O Hf O O O Hf Hf O Hf O O Hf Hf O Hf O O Hf O O O O O O Hf O O Hf Hf Hf O O Hf Hf Hf O Hf O O O O O O O O O Dy Dy O Ba O O Dy Ba Dy O O Dy O O O Dy O O O", "tags": "0100001010110000100011001011011001110111011010101010100011111110001101102121212122212111221212222211221212211112222121111221121121112222111112211111111111111111111", "positions_angstrom": [[1.927, 1.31, 7.492], [7.476, 7.014, 11.779], [3.949, 4.829, 5.721], [0.362, 1.265, 5.371], [1.901, 1.433, 5.859], [4.692, 8.739, 5.237], [5.596, 5.865, 13.54], [2.369, 4.428, 5.851], [9.53, 0.136, 11.587], [0.579, 6.617, 7.295], [0.445, 6.584, 11.565], [4.297, 5.491, 12.753], [9.398, 4.539, 7.072], [5.057, 4.369, 7.922], [8.849, 8.543, 5.917], [2.846, 0.21, 5.345], [1.226, 9.06, 11.683], [0.757, 1.27, 8.608], [10.086, 7.746, 5.195], [2.122, 8.178, 5.716], [11.024, 6.069, 14.875], [8.901, 4.837, 11.262], [7.41, 8.107, 5.284], [7.438, 3.297, 8.297], [5.491, 2.762, 10.038], [5.612, 6.641, 6.53], [4.89, 7.833, 9.235], [2.468, 7.476, 10.043], [5.364, 5.053, 6.491], [0.804, 3.965, 11.751], [4.302, 2.73, 11.21], [6.166, 9.104, 7.355], [8.04, 3.655, 6.82], [2.906, 2.978, 10.41], [0.267, 5.12, 9.406], [8.906, 8.015, 9.075], [9.86, 1.13, 7.804], [0.59, 0.018, 11.256], [4.311, 1.186, 11.696], [0.51, 2.523, 9.597], [2.357, 2.89, 5.297], [8.082, 9.075, 9.911], [7.766, 5.905, 10.716], [6.804, 4.389, 6.01], [1.423, 2.698, 10.965], [1.598, 4.3, 7.306], [4.2, 8.937, 11.488], [5.981, 8.136, 6.047], [6.497, 10.344, 11.88], [1.528, 5.65, 5.096], [5.036, 10.313, 11.236], [9.491, 1.085, 6.217], [6.093, 3.935, 9.092], [8.904, 10.156, 5.765], [3.611, 9.394, 7.543], [0.962, 7.053, 5.778], [4.402, 3.848, 12.362], [10.464, 8.118, 9.517], [8.403, 6.503, 9.334], [0.941, 0.042, 9.625], [6.531, 5.036, 10.138], [9.66, 9.478, 15.053], [4.003, 7.583, 10.572], [8.875, 8.168, 7.491], [4.966, 9.235, 8.434], [0.256, 5.11, 7.81], [4.346, 6.218, 11.268], [10.465, 5.13, 11.001], [3.306, 9.262, 5.943], [1.033, 7.797, 10.642], [5.204, 10.405, 9.544], [8.444, 2.309, 5.997], [3.989, 5.767, 23.318], [4.018, 7.21, 19.487], [3.985, 0.518, 23.321], [7.841, 4.831, 15.382], [7.487, 8.207, 23.376], [7.458, -0.566, 19.607], [5.734, 0.557, 21.366], [5.538, -0.591, 17.676], [10.988, 4.396, 21.846], [5.738, 1.81, 22.95], [2.238, 7.059, 22.948], [2.224, 0.76, 19.197], [9.236, 7.06, 22.948], [8.072, 9.453, 15.392], [10.963, 3.318, 18.026], [11.08, -0.661, 19.67], [9.236, 0.56, 21.366], [2.238, 1.809, 22.949], [3.951, 8.602, 18.045], [3.988, 8.208, 23.38], [9.42, 7.123, 17.327], [2.239, 3.281, 21.56], [2.233, 0.558, 21.364], [3.988, 2.959, 23.378], [10.986, 5.764, 23.318], [9.235, 5.809, 21.364], [7.47, 7.189, 19.202], [2.23, 5.972, 19.197], [7.486, 5.766, 23.318], [10.988, 2.955, 23.372], [5.972, 4.704, 17.781], [3.99, 9.646, 21.851], [11.033, 8.582, 17.962], [7.487, 0.517, 23.321], [7.487, 4.396, 21.847], [10.951, 7.16, 19.436], [2.279, 7.397, 17.638], [9.196, 6.13, 19.301], [5.724, 0.74, 19.21], [9.237, 8.533, 21.56], [7.487, 9.646, 21.851], [10.988, 8.204, 23.372], [7.488, 2.958, 23.375], [9.216, 0.699, 19.276], [5.735, 5.807, 21.361], [1.993, 1.974, 17.38], [2.275, -0.56, 17.568], [5.482, 7.3, 17.3], [7.476, 4.739, 19.816], [5.737, 3.28, 21.561], [5.737, 7.058, 22.948], [3.917, -0.665, 19.695], [2.167, 2.215, 14.597], [9.238, 1.81, 22.949], [9.55, 5.488, 16.039], [1.742, 0.611, 15.549], [5.737, 8.531, 21.562], [9.065, 2.13, 17.721], [7.483, 3.319, 18.376], [5.724, 6.09, 19.241], [10.989, 9.646, 21.849], [2.241, 8.532, 21.562], [3.988, 4.395, 21.848], [9.237, 3.282, 21.559], [9.387, -0.637, 17.791], [10.982, 1.865, 19.473], [7.471, 1.933, 19.754], [11.039, 4.621, 19.707], [3.974, 4.707, 19.612], [10.988, 0.514, 23.321], [2.236, 5.807, 21.364], [10.912, 8.83, 15.864], [5.769, 5.656, 15.697], [7.448, 8.755, 17.592], [4.135, 4.32, 15.771], [7.847, 1.055, 9.872], [10.525, 3.693, 16.004], [9.871, 8.659, 13.649], [4.066, 3.387, 17.774], [8.358, 2.106, 15.296], [8.121, 8.951, 12.264], [3.956, 1.81, 19.321], [6.036, 2.112, 17.61], [2.088, 4.31, 15.057], [1.356, 1.332, 11.823], [9.177, 4.633, 17.938], [2.546, -0.832, 14.525], [1.473, 7.86, 14.051], [2.018, 4.656, 17.619], [2.894, 5.89, 13.47], [10.228, 0.527, 14.968]]}, "notes_on_the_results": {"known_limit": "Where our DFT code holds a lanthanide's 4f shell in the core, it uses pslibrary's PAW files with an added f projector. That projector was set by agreement with VASP, so a repeat in VASP isn't wholly independent. "}, "run_times": ["melt and quench of 2 cells with the learned potential PET-MAD, 64 runs (163 atoms): 2,041 to 4,757 s each on 4 vCPUs (AMD EPYC, Intel Xeon).", "r²SCAN relaxation in our DFT code, 128 runs (163 atoms): 119 to 1,450 s each on 16 vCPUs (AMD EPYC, Intel Xeon).", "HSE06 single point in our DFT code, 4 runs (163 atoms): 458 to 1,595 s each on 16 vCPUs (AMD EPYC, Intel Xeon)."]}